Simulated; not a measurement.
{"property": "XPS core-level shifts at a defect", "host": "wurtzite GaN", "formula": "GaN", "space_group": "P6_3mc", "defect": "Zn on a site of Ga next to an interstitial F", "symbol": "Zn_Ga–F_i(0)", "charge": 0, "series": ["Core-level shifts of Zn in wurtzite GaN", "Core-level shifts of F in wurtzite GaN", "Core-level shifts of the host's atoms around a guest on a site of Ga next to an interstitial F in wurtzite GaN"], "method": "Every value is calculated by DFT, and not measured, in the plane-wave PAW program VASP 6.6.1. The cell has 156 sites, on a lattice from r²SCAN in our DFT code, with one mean-value k-point, a cutoff of 410 eV, a finer grid for the density than usual and the PAW files F, Ga_d_GW, N and Zn. The start is the lowest state of this charge in an earlier search of many sites, shapes and spins, in r²SCAN and HSE06. Its relaxation is in the meta-GGA r²SCAN, as a closed shell. That state's bonds, charges and core levels are used to choose at most three atoms, within 5.5 Å of the defect. On that structure, r²SCAN, the screened hybrid HSE06 and the GGA PBEsol give each one's binding energy as the difference of two total energies (ΔSCF), without and with a whole core hole. Its electron leaves the cell, the valence electrons relax, and the atoms and the other core electrons are held. The hole has no spin, and there is no spin–orbit coupling. Such an energy holds a constant of the PAW file, so only its shift is given, from a reference in the same supercell. Our own code aligns each cell with the perfect one by its far atoms' core levels, and takes out the potential of a charged defect's images, as Kumagai and Oba's point charges (Phys. Rev. B 89, 195205) in the crystal's calculated static permittivity. Bader charges are from critic2, with the smooth valence density summed in the whole density's basins, so they can differ from all-electron ones. The warm-ups start from neutral atoms' density, which in a charged cell draws a harmless warning from VASP's mixer (BRMIX).", "definitions": "A positive shift is to a higher binding energy. It's that between two peaks of one sample, with one Fermi level, in the limit of few defects. A defect that moves the Fermi level also moves all the peaks together, which isn't counted. A charged defect's own potential is counted, with no screening by free carriers or by a nearby defect of the other sign. The initial-state part is from the Kohn–Sham core level in the ground state, and the screening part is the rest, which is negative where the electrons screen the hole better than at the reference. The final state is the one that an SCF with a closed shell reached, and there are no satellites, widths or intensities. Few atoms lie beside a dilute defect, so a shift doesn't show that its peak could be seen. A small v is a vacancy.", "lab_check": "This method missed its lab check, whose mark was a mean miss of 25%. On 36 shifts of a host's atom with one or two known bonds changed, r²SCAN's mean miss was 0.63 eV, or 56% of the measured shifts' mean size (59% in HSE06 and 52% in PBEsol). Of the 34 that were measured at 0.3 eV or more, it gave 33 the right sign and 1 almost no shift, but it gave the smaller shift of Si–H in silicon the wrong sign. All are lines of O, C, Si, Ge or As, so no metal's line was checked, and none was measured at a lone defect in a bulk crystal. They are of the same bond at a surface, at an interface or in a film, where its strain, screening and charge differ. Our shift was too large in 13 of the 14 where our defect was charged (mostly O–H), and too small in 15 of the 22 where it was neutral. On 6 shifts between two forms of a guest, mostly in heavily doped or implanted samples, r²SCAN's mean miss was 2.55 eV (89%), with every sign right. Most of that miss is from two shifts in SiO₂ between forms of opposite charge, which it made about 2.5 times too large.", "known_error": "In our tests in r²SCAN, a cell about twice as large moved 35 shifts at 16 charged defects by a mean 0.02 eV (1.5% of their mean size) and at most 0.08, and 12 shifts at 6 neutral ones by a mean 0.04 eV (6%) and at most 0.15, at a deep defect in silicon. A cutoff of 600 eV with harder PAW files for the light elements moved 20 shifts by a mean 0.01 eV (0.7%). Like atoms' core levels in the perfect cells differ by up to 0.04 eV, and mostly by under 0.01, so a shift of under 0.1 eV means little. Searching 61 defects again, with three times the random moves, found a lower state at 7 of their 183 stable charges (4%).", "lines": [{"line": "Zn 2p", "atom": "Zn1", "which": "the defect's own Zn", "neighbours_in_r²SCAN": "3 N at 1.93 to 1.99 Å, 1 F at 1.94 Å and 1 Ga at 2.73 Å", "Bader_charge_in_r²SCAN_e": 1.12, "against": "the line of Zn_Ga(-1) in the same crystal", "shift_eV": {"r²SCAN": 1.08, "HSE06": 1.07, "PBEsol": 1.04}, "agreement_between_methods": "The three methods agree on the sign. They span 0.04 eV, or 4% of their mean size.", "parts_in_r²SCAN_eV": {"initial_state": 1.14, "screening": -0.06}, "alignment_and_images_included_in_r²SCAN_eV": 0.37, "reference_sites_in_r²SCAN": [{"neighbours": "4 N at 2.02 Å", "Bader_charge_e": 1.1}]}, {"line": "F 1s", "atom": "F2", "which": "the defect's own F", "neighbours_in_r²SCAN": "1 N at 1.53 Å and 1 Zn at 1.94 Å", "Bader_charge_in_r²SCAN_e": -0.52, "against": "the line of F_N(+2) in the same crystal", "shift_eV": {"r²SCAN": -0.92, "HSE06": -0.83, "PBEsol": -0.83}, "agreement_between_methods": "The three methods agree on the sign. They span 0.09 eV, or 10% of their mean size.", "parts_in_r²SCAN_eV": {"initial_state": -0.61, "screening": -0.31}, "alignment_and_images_included_in_r²SCAN_eV": -0.66, "reference_sites_in_r²SCAN": [{"neighbours": "4 Ga at 2.19 to 2.28 Å", "Bader_charge_e": -0.83}]}, {"line": "N 1s", "atom": "N3", "which": "the N whose bonds the defect changes most, or one of several such, which is on or near a site of its own, 1.5 Å from the nearest part of the defect", "neighbours_in_r²SCAN": "1 F at 1.53 Å and 3 Ga at 1.94 to 2.00 Å", "Bader_charge_in_r²SCAN_e": -0.83, "against": "the line of N in the perfect crystal", "note": "With the hole the far atoms feel only part of the charge that they do of a hole in the perfect crystal (63% in r²SCAN and 64% in PBEsol). So some charge may have fallen towards that hole, or another final state may lie close by, and this shift is less sure.", "shift_eV": {"r²SCAN": 1.84, "HSE06": 2.26, "PBEsol": 1.61}, "agreement_between_methods": "The three methods agree on the sign. They span 0.65 eV, or 34% of their mean size.", "parts_in_r²SCAN_eV": {"initial_state": 2.0, "screening": -0.16}, "alignment_and_images_included_in_r²SCAN_eV": 0.0, "reference_sites_in_r²SCAN": [{"neighbours": "4 Ga at 1.95 Å", "Bader_charge_e": -1.61}]}], "structure_in_r²SCAN": {"shape": "One Zn lies 0.69 Å from a 4-fold site of Ga, with 3 N at 1.93 to 1.99 Å, 1 F at 1.94 Å and 1 Ga at 2.73 Å. One F lies 0.99 Å from a 4-fold site of N, with 1 N at 1.53 Å and 1 Zn at 1.94 Å. Those two atoms are 1.94 Å apart.", "largest_force_eV_per_Å": 0.03, "triplet_above_the_closed_shell_at_this_structure_and_k_point_eV": 3.07, "nearest_and_most_shifted_atoms": {"columns": "atom, x, y and z (Å from the defect's middle), Bader charge (e), and initial-state shift (eV; F 1s, Ga 2p, N 1s and Zn 2p) from its own site in the perfect crystal, or for one of the defect's own atoms from its reference", "rows": ["Zn1 -0.574 0.666 0.409 +1.12 +1.14", "F2 0.575 -0.666 -0.409 -0.52 -0.61", "N3 2.068 -0.886 -0.656 -0.83 +2.00", "N4 -0.063 2.299 -0.489 -1.60 -0.36", "N5 -0.071 0.351 2.261 -1.60 -0.36", "N6 -1.822 -0.610 -0.473 -1.57 -0.54", "Ga7 1.666 -2.638 0.190 +1.65 +0.26", "Ga8 1.659 -0.637 -2.595 +1.64 +0.26", "Ga9 -1.662 3.153 0.165 +1.60 -0.05", "N10 -0.011 -3.351 -0.465 -1.60 +0.10", "Ga11 -3.334 0.327 0.179 +1.61 -0.16", "N12 0.012 0.298 -3.028 -1.59 +0.16", "Ga13 -1.622 -2.400 0.180 +1.63 -0.10", "Ga14 -0.031 2.187 2.816 +1.61 -0.11", "Ga15 -1.647 -0.603 2.805 +1.61 -0.11", "Ga16 3.268 0.370 0.214 +1.61 +0.24", "N17 1.572 -2.441 2.108 -1.61 +0.16"]}, "references": {"F_N(+2)": "One F lies on a 4-fold site of N, with 4 Ga at 2.19 to 2.28 Å.", "Zn_Ga(-1)": "One Zn lies on a 4-fold site of Ga, with 4 N at 2.02 Å."}, "primitive_cell_Å": ["3.1839 0.0000 0.0000", "-1.5920 2.7574 0.0000", "0.0000 0.0000 5.1846"], "supercell_matrix": [[3, -1, 1], [-2, -3, 2], [1, -2, -2]], "nearest_image_Å": 12.6}, "run_times": ["r²SCAN relaxation in VASP, with core levels and a triplet's single point, 3 runs (156 to 157 atoms): 846 to 1,894 s each on 16 vCPUs (AMD EPYC).", "r²SCAN relaxation of the perfect cell in VASP, with core levels (156 atoms): 701 s on 16 vCPUs (AMD EPYC).", "r²SCAN single point in VASP, and its Bader charges in critic2, 4 runs (156 to 157 atoms): 572 to 807 s each on 16 vCPUs (AMD EPYC, Intel Xeon).", "r²SCAN single points without a core hole and with each, in VASP, from a semilocal warm-up, 4 runs (156 to 157 atoms): 970 to 2,409 s each on 16 vCPUs (AMD EPYC).", "HSE06 single point without a core hole, in VASP, from a semilocal warm-up, 4 runs (156 to 157 atoms): 1,833 to 3,532 s each on 16 vCPUs (AMD EPYC, Intel Xeon).", "HSE06 single point with a core hole, in VASP, from a semilocal warm-up, 6 runs (156 to 157 atoms): 1,786 to 3,754 s each on 16 vCPUs (AMD EPYC, Intel Xeon).", "PBEsol single points without a core hole and with each, in VASP, from a semilocal warm-up, 4 runs (156 to 157 atoms): 486 to 1,078 s each on 16 vCPUs (AMD EPYC).", "PBEsol single point without a core hole, in VASP, from a semilocal warm-up (156 atoms): 181 s on 16 vCPUs (Intel Xeon)."]}